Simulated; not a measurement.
{"formula": "VWO4", "space_group": "Cmcm", "property": "magnetic ground state among collinear orders", "method": {"name": "r²SCAN+U (U = 1 eV on V and 3 eV on W)", "program": "dft", "known_error": "On oxides and halides with a U in our tests, it told rightly whether a magnet has a net moment or is an antiferromagnet in 158 of 184, missed measured ordered moments by 0.3 μB on average, and gave an order to 10 of 11 that really have none. Its competing phases and elements may have used any of our builds. Put on one zero, their energies agreed within 0.13 meV per atom in nine of ten, but about one magnetic run in fifty ended in another state."}, "notes": ["The moments are spins alone, and a site's is that within a sphere whose radius is about 0.4 of its atom's shortest bond. That holds only a third to three quarters of a 4d or 5d ion's spin.", "A label such as O1 counts that element's sites, in the structure's order.", "The values with spin–orbit coupling rest on a further run, with no atom moved and the spins started along c. All the others leave it out.", "The gap in r²SCAN+U may be too narrow, but a U on Mo or W can also open a gap in a crystal that is really a metal.", "The magnetic orders were compared without spin–orbit coupling, which is strong on W, and can change which is lowest.", "With a U, an order of the d orbitals can distort a crystal far more than it really does."], "caution": "Some of these results are doubtful; see the notes after them.", "structure": {"cell": {"a": 6.491, "b": 6.414, "c": 6.291}, "sites": [["V", "4a", 0, 0, 0], ["W", "4c", 0, 0.4977, 0.25], ["O", "4c", 0, 0.2065, 0.25], ["O", "4c", 0, 0.801, 0.25], ["O", "8e", 0.3052, 0, 0]], "relaxed_in": "r²SCAN+U (U = 1 eV on V and 3 eV on W)", "starting_structure": "a guess, made by putting other elements into another crystal's structure, and relaxing or resizing it with learned potentials"}, "values": {"magnetic_order": "ferromagnetic", "kind_of_order_is_decided_in_this_method": null, "net_moment_μB_per_formula_unit": 3.0, "magnetisation_T": 0.53, "site_moments_μB": {"V": 1.55, "W": 0.48, "O1": -0.04, "O2": -0.04}, "with_spin_orbit": {"sizes_of_spin_moments_μB": {"V": 1.54, "W": 0.47}, "net_spin_moment_μB_per_formula_unit": 2.98}, "without_it_on_the_same_k_points": {"sizes_of_spin_moments_μB": {"V": 1.55, "W": 0.48}, "net_spin_moment_μB_per_formula_unit": 3.0}, "list_of_orders_from_another_structure_or_filling": [{"order": "parallel spins", "energy_meV_per_magnetic_atom": 0}, {"order": "spins opposed in half of the V–V pairs at 3.15 Å, 1/4 of the V–W pairs at 3.57 Å and 1/4 at 3.61 Å", "energy_meV_per_magnetic_atom": 15.8}, {"order": "spins opposed in none of the V–V pairs at 3.15 Å, half of the V–W pairs at 3.57 Å and half at 3.61 Å", "energy_meV_per_magnetic_atom": 28}, {"order": "spins opposed in all of the V–V pairs at 3.15 Å, half of the V–W pairs at 3.57 Å and half at 3.61 Å", "energy_meV_per_magnetic_atom": 33}, {"order": "V opposed to W (spins opposed in none of the V–V pairs at 3.15 Å, all of the V–W pairs at 3.57 Å and all at 3.61 Å)", "energy_meV_per_magnetic_atom": 72}]}, "ground_state": {"method": "r²SCAN+U", "program": "dft", "energy_above_hull_meV_per_atom": 0}, "notes_on_the_results": {"notes": ["By their coarse meshes of k-points, the list's energies can be several meV off.", "The runs in the list of orders may have had another structure, spin state or filling of the orbitals than the ground state, so their energies needn't measure the coupling of its spins.", "The crystal's structure is within 0.1 Å of space group Cmmm.", "The starting structure has space group Cmmm with 6 atoms in the primitive cell.", "This is the lowest state found from 13 collinear starts and from another calculation's result. The list's distances and energies, per V, are from rougher runs with fewer k-points, on the structure to which parallel spins first relaxed. The list leaves out further states.", "Parallel spins end 9.0 meV per V lower from a later start than from an earlier one, which may come from another structure, other moments or another filling of the orbitals.", "The electrons with a U may settle in several states, and this is the lowest that a search found in this cell. The orbitals with a U have less symmetry than the starting structure, and the atoms were free to follow.", "A U works against bonds between atoms of Mo or W, and favours moments in their place. In our tests the U stretched the Mo–Mo pairs of four halides 0.6 to 0.7 Å beyond their measured lengths, which r²SCAN alone missed by 0.2 to 0.3. It stretched two other crystals' by 0.2, and left several as they were. In this crystal, atoms of Mo or W have moments, and their polyhedra share edges or faces. Not all such neighbours really bond. But if these do, their moments, their couplings and the gap may be false, and a form with shorter bonds may be more stable. An oxide may also seem much more stable than it is: of 36 with such moments, the U lowered the energy above the hull in 28, and by over 100 meV per atom in 11.", "The search for the ground state also went on from the structure and moments of another calculation of this crystal, which had ended lower than its usual starts, and whose times aren't counted here. That calculation began from its own structure, in space group Cmcm, which may have been a measured one.", "An antiferromagnet with a longer period may be lower."]}}